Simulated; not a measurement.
{"formula": "In2SnS4", "space_group": "Cmcm", "property": "Bader charges", "method": {"name": "r²SCAN, with Bader's analysis of the density", "program": "our DFT code", "known_error": "In our tests on over 100 crystals, our DFT code's and VASP's mean charges of an element differed by 0.01 e in the median, and by about 0.3 e at most, in perchlorates, where our DFT code's match a calculation with all the electrons."}, "notes": ["Sites are numbered by element in the order of the structure's list, and are given only where an element's atoms differ by 0.05 e or more.", "A Bader charge is not an oxidation state: in a salt it's usually smaller, and in an alloy it also counts how the atoms share the space.", "Our own script averages the atoms' charges, and gives any maximum of the density on a bond between two like atoms of a non-metal or metalloid to those atoms.", "The values leave out spin–orbit coupling."], "caution": "The crystal's structure or ground state is in some doubt; see the notes after the results.", "structure": {"cell": {"a": 3.887, "b": 12.636, "c": 12.692}, "sites": [["In", "8f", 0, 0.3586, 0.0647], ["Sn", "4c", 0, 0.0958, 0.25], ["S", "4a", 0, 0, 0], ["S", "4c", 0, 0.447, 0.25], ["S", "8f", 0, 0.2706, 0.6166]], "relaxed_in": "r²SCAN", "starting_structure": "a calculated one from the Alexandria database"}, "values": {"mean_charges_e": {"In": 1.43, "Sn": 1.15, "S": -1.0}, "charges_of_unlike_sites_e": {"S1": -1.08, "S2": -0.98, "S3": -0.98}, "mean_basin_volumes_Å3": {"In": 15.4, "Sn": 21.6, "S": 25.8}}, "ground_state": {"method": "r²SCAN", "program": "our DFT code", "energy_above_hull_meV_per_atom": 50, "magnetic_order": "none"}, "notes_on_the_results": {"notes": ["The remaining notes are on the crystal's structure and ground state.", "Another structure of this formula, one built by analogy with a form of PbIn₂S₄, in space group Pnma, lies 28 meV per atom below the crystal.", "In r²SCAN, a gap as narrow as this crystal's is often half the real one, or less."]}, "run_times": {"this_property": ["Our DFT code, r²SCAN single point with Bader charges (14 atoms, 180 k-points): 35 s on 4 vCPUs (AMD EPYC)."]}}